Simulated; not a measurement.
{"material": "amorphous SiO₂/largely crystalline HfO₂ with an oxide layer of 75% B and 25% Sn", "family": "dipole layers between amorphous silica and largely crystalline hafnia", "design": {"dopant": "Sn", "codopant": "B", "share": 75}, "added_cations_1e14_per_cm2": {"B": 5.44, "Sn": 1.81}, "method": "Learned potentials made this structure. NEP89 quenched the two films, and PET-MAD relaxed them, and then, with every mass set to 25 u, melted the middle of the stack at 5000 K, held it at 3200 K for 4.5 ps, cooled it to 1400 K in 9 ps and then to 100 K, and relaxed it. r²SCAN at 500 eV (PAW, Γ point, dipole correction) then relaxed it for up to 12 steps, towards 0.12 eV/Å. Atoms tagged 0 stayed where the potentials put them, and those tagged 2 moved as one body. The undoped stacks' and crystalline oxides' values were calculated beforehand in the DFT code, with the same PAW files. A threshold shift is the vacuum step of a blank, which is the same stack with a layer of HfO₂, less this stack's.", "check_against_measurements": "This method missed its check: for six elements, differences between mean shifts were 0.32 V off, where 0.25 was allowed and predicting no change gives 0.44. That supports a large change's direction, and not its size. The other quantities are unchecked. No measured shift was compared for B. No measured shift was compared for Sn.", "limits": "There is no silicon channel, gate metal or fixed charge, and the layer was put at the interface by hand. The potentials have no explicit long-range electrostatics. PET-MAD's energies favour large dipoles more than r²SCAN's do, so it probably exaggerates differences between layers. The slab's free faces can set its gap. The melt's height is fixed by an assumed volume for each oxide, which the added thickness mostly repeats.", "note": "This is one small glass. Its step scatters from glass to glass by 0.6 to 1.2 V, depending on the layer, so only the mean of many is a prediction. A state's shares are as the DFT code divides it among the atoms, and another division would give other shares.", "zero_of_the_shifts": "The blank only adds HfO₂ to HfO₂, which should shift nothing, yet its vacuum step lies 0.26 ± 0.05 V from that of the stack with no layer, for an unknown cause. So the zero of these shifts is unsure by about that much, and those from the blank were mostly more negative than the measured ones. This layer's mean shift is negative from the blank and positive from the stack with no layer, so the calculation doesn't show which way it moves a threshold.", "threshold_shift_of_all_cells_V": {"mean": -0.013, "standard_error": 0.08, "cells": 111, "mean_from_the_stack_with_no_layer": 0.24}, "r2SCAN": {"vacuum_step_hafnia_less_silica_eV": -0.448, "slab_gap_eV": 3.275, "highest_filled_state_shares": {"O": 0.95, "Si": 0.0, "Hf": 0.05, "Sn": 0.0, "B": 0.0}, "lowest_empty_state_shares": {"O": 0.56, "Si": 0.04, "Hf": 0.05, "Sn": 0.34, "B": 0.01}, "threshold_shift_V": -1.374, "largest_force_left_eV_per_angstrom": 0.067, "dopants": {"B": {"effective_coordination_number": 2.98, "oxygen_bond_angstrom": 1.37, "share_of_its_oxygens_on_Si": 0.24, "share_of_its_oxygens_on_Hf": 0.65}, "Sn": {"effective_coordination_number": 4.78, "oxygen_bond_angstrom": 2.014, "share_of_its_oxygens_on_Si": 0.3, "share_of_its_oxygens_on_Hf": 0.6}}, "Si_O_Si_bridges": 44, "oxygens_on_one_Si": 8, "O_O_bonds": 0}, "structure_from_the_learned_potentials": {"cell_angstrom": [10.5, 10.5, 29.0], "elements": "O O Si O O O O O O Si Si Si Si O O Si O Si O O O Si Si O O Si O O Si O O O O Si O Si Si O O Si O O O O O O O O Si O O O Si O O O O Si Si Si Si O Si Si O O O O O Si O O Hf O O Hf O Hf Hf O O O Hf Hf O O Hf O Hf O Hf O O O Hf O Hf O O O O O Hf O O O O O O O O O O O O O O O O Hf O O Hf Hf O O O Hf O O Hf Hf O O O Hf O O Hf Hf O Hf Hf Hf Sn Sn O O B O O B B O O O B B O O O O O B O", "tags": "110010010100100011101110111010101001111001101001011001010110000100111010212121212121211122222212111112212222111211112111111211222211222212212122111111111111111111111", "positions_angstrom": [[7.861, 2.831, 13.652], [4.675, 8.559, 10.11], [0.344, 5.976, 6.386], [9.718, 9.804, 5.574], [3.116, 4.436, 10.023], [4.152, 6.838, 8.072], [7.251, 0.693, 5.458], [7.598, 4.631, 11.704], [0.529, 8.757, 7.693], [7.42, 0.46, 11.342], [0.458, 9.596, 9.065], [3.5, 6.407, 6.646], [3.3, 3.493, 13.565], [6.832, 5.11, 6.936], [0.654, 3.058, 8.117], [5.507, 4.121, 6.804], [6.922, 10.433, 9.918], [9.104, 8.5, 11.332], [7.916, 5.574, 9.302], [6.113, 8.684, 8.078], [1.271, 5.566, 11.854], [4.038, 3.205, 9.427], [7.356, 5.918, 10.75], [4.323, 5.068, 6.189], [10.27, 7.826, 12.182], [0.666, 6.694, 12.914], [4.565, 5.445, 17.474], [5.189, 3.599, 8.312], [1.316, 2.002, 9.138], [5.562, 2.706, 5.932], [3.232, 4.01, 15.064], [8.28, 10.356, 7.662], [6.048, 0.696, 12.28], [6.818, 10.139, 8.345], [4.544, 0.043, 5.542], [0.58, 2.411, 12.267], [2.807, 5.322, 11.364], [5.276, 7.862, 12.683], [9.704, 9.044, 9.918], [5.759, 1.071, 6.096], [3.595, 9.379, 7.693], [5.767, 6.181, 10.699], [2.927, 2.135, 8.887], [9.48, 6.137, 7.315], [9.92, 3.548, 12.118], [8.721, 3.647, 7.666], [3.735, 7.748, 5.684], [1.939, 7.495, 13.56], [0.486, 8.895, 6.059], [8.052, 1.946, 11.211], [7.996, 7.335, 11.178], [1.92, 6.02, 6.863], [4.563, 8.34, 8.497], [3.479, 0.374, 11.328], [1.916, 9.595, 5.614], [4.833, 2.51, 10.689], [0.292, 7.362, 5.489], [4.805, 7.374, 11.216], [4.608, 1.391, 11.83], [8.717, 0.44, 6.19], [3.476, 9.358, 6.064], [0.119, 4.393, 5.907], [10.071, 3.192, 6.901], [8.338, 3.268, 12.147], [9.642, 1.796, 6.189], [0.574, 0.648, 8.689], [3.305, 6.826, 11.166], [1.015, 2.088, 10.731], [4.445, 2.23, 13.326], [8.234, 5.179, 7.803], [8.36, 9.811, 11.99], [5.866, 0.78, 7.692], [6.561, 5.809, 22.015], [4.537, 6.615, 14.633], [4.813, 6.923, 21.724], [3.383, 5.807, 16.048], [6.56, 4.436, 23.487], [4.865, 4.661, 19.232], [1.314, 3.146, 23.115], [9.565, 3.492, 18.969], [3.063, 4.436, 23.486], [6.51, 5.639, 19.948], [8.313, 8.396, 23.111], [3.004, 1.671, 18.324], [1.315, 9.651, 21.528], [10.049, 0.329, 19.772], [7.288, 9.592, 16.249], [10.172, 5.701, 19.904], [3.061, 5.809, 22.012], [3.062, 9.686, 23.487], [10.062, 0.563, 22.011], [10.062, 4.439, 23.488], [3.063, 1.996, 23.542], [6.563, 7.245, 23.54], [1.367, 9.121, 19.513], [1.314, 4.4, 21.531], [8.336, 5.109, 19.202], [8.41, 10.344, 17.779], [1.888, 9.498, 12.357], [10.296, 5.999, 14.055], [2.98, 5.209, 19.814], [8.311, 4.401, 21.532], [8.313, 3.145, 23.114], [5.752, 9.044, 17.54], [10.063, 1.997, 23.539], [3.062, 7.245, 23.537], [4.813, 1.674, 21.724], [10.063, 7.248, 23.539], [8.3, 2.405, 16.834], [1.262, 2.396, 18.798], [3.059, 9.407, 14.413], [8.311, 9.65, 21.527], [6.216, 3.203, 15.985], [0.187, 1.114, 16.557], [7.971, 0.494, 14.922], [3.189, 8.302, 19.607], [8.312, 6.925, 21.723], [10.264, 3.577, 15.259], [3.047, 0.42, 19.872], [9.643, 1.784, 15.027], [8.056, 7.364, 18.559], [6.549, 10.24, 19.886], [4.279, 9.383, 15.956], [6.562, 0.56, 22.014], [3.644, 10.486, 17.534], [8.415, 7.944, 16.234], [10.062, 9.689, 23.48], [1.314, 8.396, 23.111], [4.812, 9.647, 21.53], [1.314, 1.677, 21.724], [8.473, 9.258, 19.489], [9.745, 1.626, 18.199], [4.813, 4.398, 21.529], [6.563, 1.995, 23.54], [6.563, 9.686, 23.486], [4.813, 8.393, 23.113], [4.445, 2.771, 18.839], [8.312, 1.676, 21.723], [3.062, 0.56, 22.015], [1.103, 4.423, 19.304], [1.312, 6.925, 21.722], [4.69, 9.567, 19.274], [10.062, 5.811, 22.015], [4.813, 3.144, 23.113], [6.383, 1.818, 14.567], [0.064, 5.352, 15.918], [10.174, 8.277, 19.843], [3.719, 4.661, 12.539], [2.306, 8.81, 13.46], [1.38, 6.901, 16.024], [10.464, 1.296, 13.252], [5.263, 7.598, 14.05], [1.847, 7.916, 16.823], [1.944, 2.875, 12.996], [9.036, 5.814, 17.178], [6.967, 3.946, 18.12], [7.161, 3.188, 16.982], [2.399, 9.966, 11.205], [5.901, 8.512, 14.872], [1.838, 9.557, 10.024], [3.242, 7.835, 16.824], [1.16, 8.814, 17.524], [1.48, 4.846, 17.363], [8.498, 7.115, 17.281], [5.505, 0.457, 15.634]]}, "structure_after_r2SCAN": {"cell_angstrom": [10.5, 10.5, 29.0], "elements": "O O Si O O O O O O Si Si Si Si O O Si O Si O O O Si Si O O Si O O Si O O O O Si O Si Si O O Si O O O O O O O O Si O O O Si O O O O Si Si Si Si O Si Si O O O O O Si O O Hf O O Hf O Hf Hf O O O Hf Hf O O Hf O Hf O Hf O O O Hf O Hf O O O O O Hf O O O O O O O O O O O O O O O O Hf O O Hf Hf O O O Hf O O Hf Hf O O O Hf O O Hf Hf O Hf Hf Hf Sn Sn O O B O O B B O O O B B O O O O O B O", "tags": "110010010100100011101110111010101001111001101001011001010110000100111010212121212121211122222212111112212222111211112111111211222211222212212122111111111111111111111", "positions_angstrom": [[7.783, 2.754, 13.595], [4.649, 8.519, 10.108], [0.344, 5.976, 6.386], [9.718, 9.804, 5.574], [3.07, 4.362, 9.957], [4.152, 6.838, 8.072], [7.251, 0.693, 5.458], [7.559, 4.639, 11.706], [0.529, 8.757, 7.693], [7.382, 0.449, 11.327], [0.458, 9.596, 9.065], [3.5, 6.407, 6.646], [3.215, 3.418, 13.52], [6.832, 5.11, 6.936], [0.654, 3.058, 8.117], [5.507, 4.121, 6.804], [6.88, 10.411, 9.914], [9.032, 8.481, 11.281], [7.938, 5.542, 9.308], [6.113, 8.684, 8.078], [1.19, 5.498, 11.736], [4.025, 3.153, 9.386], [7.303, 5.9, 10.721], [4.323, 5.068, 6.189], [10.15, 7.718, 12.113], [0.566, 6.59, 12.822], [4.418, 5.36, 17.432], [5.189, 3.599, 8.312], [1.329, 1.995, 9.114], [5.562, 2.706, 5.932], [3.148, 3.926, 15.014], [8.28, 10.356, 7.662], [6.001, 0.654, 12.266], [6.818, 10.139, 8.345], [4.544, 0.043, 5.542], [0.509, 2.364, 12.218], [2.731, 5.25, 11.287], [5.201, 7.686, 12.627], [9.688, 9.056, 9.902], [5.759, 1.071, 6.096], [3.595, 9.379, 7.693], [5.709, 6.096, 10.597], [2.936, 2.078, 8.814], [9.48, 6.137, 7.315], [9.857, 3.502, 12.055], [8.721, 3.647, 7.666], [3.735, 7.748, 5.684], [1.822, 7.419, 13.463], [0.486, 8.895, 6.059], [7.968, 1.946, 11.151], [7.871, 7.368, 11.09], [1.92, 6.02, 6.863], [4.563, 8.34, 8.497], [3.439, 0.293, 11.334], [1.916, 9.595, 5.614], [4.793, 2.434, 10.645], [0.292, 7.362, 5.489], [4.745, 7.273, 11.149], [4.552, 1.334, 11.798], [8.717, 0.44, 6.19], [3.476, 9.358, 6.064], [0.119, 4.393, 5.907], [10.071, 3.192, 6.901], [8.273, 3.246, 12.118], [9.642, 1.796, 6.189], [0.574, 0.648, 8.689], [3.24, 6.746, 11.064], [1.044, 2.099, 10.702], [4.36, 2.17, 13.265], [8.234, 5.179, 7.803], [8.328, 9.801, 11.96], [5.866, 0.78, 7.692], [6.392, 5.555, 21.89], [4.394, 6.516, 14.599], [4.643, 6.669, 21.599], [3.218, 5.699, 16.026], [6.391, 4.182, 23.362], [4.702, 4.442, 19.13], [1.144, 2.892, 22.99], [9.395, 3.281, 18.831], [2.894, 4.183, 23.361], [6.347, 5.417, 19.83], [8.143, 8.142, 22.986], [2.83, 1.465, 18.194], [1.146, 9.397, 21.403], [9.894, 0.102, 19.647], [7.18, 9.432, 16.125], [10.002, 5.473, 19.774], [2.892, 5.555, 21.888], [2.892, 9.432, 23.362], [9.893, 0.309, 21.886], [9.893, 4.185, 23.363], [2.893, 1.742, 23.417], [6.393, 6.992, 23.415], [1.169, 8.922, 19.395], [1.144, 4.146, 21.406], [8.162, 4.903, 19.069], [8.257, 10.176, 17.671], [1.749, 9.441, 12.28], [10.214, 5.851, 13.943], [2.814, 4.981, 19.704], [8.141, 4.147, 21.407], [8.143, 2.891, 22.99], [5.63, 8.879, 17.407], [9.893, 1.744, 23.414], [2.892, 6.991, 23.413], [4.643, 1.42, 21.6], [9.893, 6.995, 23.414], [8.163, 2.238, 16.678], [1.095, 2.205, 18.683], [2.948, 9.326, 14.308], [8.141, 9.396, 21.402], [6.083, 3.063, 15.84], [0.064, 0.958, 16.44], [7.876, 0.34, 14.78], [3.003, 8.121, 19.449], [8.142, 6.671, 21.598], [10.177, 3.435, 15.145], [2.895, 0.226, 19.738], [9.54, 1.647, 14.92], [7.86, 7.161, 18.419], [6.384, 10.033, 19.766], [4.184, 9.224, 15.838], [6.392, 0.306, 21.89], [3.525, 10.329, 17.381], [8.294, 7.77, 16.114], [9.892, 9.435, 23.356], [1.144, 8.142, 22.986], [4.642, 9.393, 21.405], [1.144, 1.423, 21.599], [8.297, 9.047, 19.366], [9.592, 1.426, 18.082], [4.644, 4.144, 21.404], [6.394, 1.742, 23.416], [6.394, 9.433, 23.361], [4.643, 8.139, 22.988], [4.271, 2.578, 18.651], [8.143, 1.423, 21.598], [2.892, 0.306, 21.89], [0.944, 4.214, 19.187], [1.142, 6.672, 21.598], [4.52, 9.365, 19.142], [9.892, 5.557, 21.89], [4.644, 2.891, 22.988], [6.307, 1.67, 14.464], [-0.071, 5.212, 15.818], [9.993, 8.048, 19.679], [3.615, 4.581, 12.477], [2.18, 8.737, 13.374], [1.189, 6.787, 15.938], [10.36, 1.204, 13.119], [5.163, 7.447, 13.991], [1.664, 7.827, 16.7], [1.843, 2.8, 13.006], [8.865, 5.619, 17.04], [6.807, 3.742, 17.992], [7.021, 3.018, 16.845], [2.349, 9.915, 11.176], [5.836, 8.365, 14.771], [1.852, 9.515, 9.966], [3.058, 7.738, 16.699], [0.979, 8.738, 17.384], [1.352, 4.702, 17.249], [8.33, 6.922, 17.149], [5.412, 0.305, 15.516]]}, "run_times": ["melt and quench of 2 cells with the learned potential PET-MAD, 64 runs (165 atoms): 3,891 to 7,274 s each on 4 vCPUs (AMD EPYC).", "r²SCAN relaxation, 127 runs (165 atoms): 132 to 909 s each on 16 vCPUs (AMD EPYC, Intel Xeon).", "HSE06 single point, 4 runs (165 atoms): 714 to 772 s each on 16 vCPUs (Intel Xeon)."]}